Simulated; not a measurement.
{"formula": "Sr2ZnPtO6", "space_group": "C2/m", "property": "plasma frequency and Fermi velocity", "method": {"name": "r²SCAN", "program": "The DFT code and BoltzTraP2 26.3.1", "known_error": "In our tests on 28 metals, its plasma frequencies missed the measured ones by 13% in the median and were mostly too high, most of all in the magnets Fe and FeSn, at 1.7 and 2.6 times the measured."}, "notes": ["BoltzTraP2 interpolated the bands from 7501 irreducible k-points. The sums over the Fermi surface are at 300 K, without spin–orbit coupling. The plasma frequency is Drude's, unscreened. All electrons are taken to have one mean free path λ, which isn't calculated. Correlations that make electrons heavier are left out.", "These are the figures of the magnetic order that is given, and can change much with that order.", "The remaining notes are on the crystal's structure and ground state.", "Without a U, r²SCAN can turn an insulating oxide or halide with moments into a metal.", "The magnetic orders were compared without spin–orbit coupling, which is strong on Pt, and can change which is lowest.", "r²SCAN can give a metal moments that are too large, or that the real one lacks, and can choose the wrong order."], "caution": "The crystal's structure or ground state is in some doubt; see the notes after the results.", "structure": {"cell": {"a": 9.667, "b": 5.567, "c": 5.678, "beta": 125.69}, "sites": [["Sr", "4i", 0.2502, 0, 0.7473], ["Zn", "2a", 0, 0, 0], ["Pt", "2d", 0, 0.5, 0.5], ["O", "4i", 0.256, 0, 0.1929], ["O", "8j", 0.0338, 0.2547, 0.2919]], "relaxed_in": "r²SCAN", "starting_structure": "a calculated one from the Open Quantum Materials Database"}, "values": {"plasma_frequency_eV": 1.5, "rms_fermi_velocity_1e5_m_per_s": 1.76, "resistivity_times_mean_free_path_1e-16_ohm_m2": 42.7, "lowest_plasma_frequency_eV": 1.32, "highest_plasma_frequency_eV": 1.7, "resistivity_times_mean_free_path_along_best_axis_1e-16_ohm_m2": 35.1, "resistivity_times_mean_free_path_along_worst_axis_1e-16_ohm_m2": 49.5, "spin_polarisation_of_current_percent": -100}, "ground_state": {"method": "r²SCAN", "program": "dft", "energy_above_hull_meV_per_atom": 34, "magnetic_order": "ferromagnetic"}, "notes_on_the_results": {"notes": ["The plasma frequency is 1.70 eV along b, 1.45 along c and 1.32 normal to the bc plane, with a root mean square of 1.50.", "The resistivity times λ is 35.1 × 10⁻¹⁶ Ω m² along b, 46.3 at 11° from c and 49.5 at 11° from the normal to the bc plane, with a harmonic mean of 42.7.", "The mean plasma frequency is 0.03 eV for the majority spin and 1.49 eV for the minority spin, which add in squares. In these sums the two spins have 0.00 and 0.34 states per eV and atom. With one relaxation time, the current's spin polarisation is 100%, in favour of the minority spin.", "The remaining notes are on the crystal's structure and ground state.", "The crystal's relaxation began in space group P-1 with 10 atoms in the primitive cell, and ended within 0.03 Å of the higher symmetry of space group C2/m.", "Spin–orbit coupling takes the ground state's density of states at the Fermi level from 0.37 to 0.26 per eV per atom.", "By the formula's charges, its Pt has four 5d electrons, and in an octahedron spin–orbit coupling usually leaves such an ion with no moment (J = 0). So the real crystal may well have no moments on Pt, and no order of them. In our tests K₂OsBr₆ and Ba₂YIrO₆ kept their moments even with the coupling, though both are really non-magnetic (Warzanowski et al., doi:10.1103/PhysRevB.108.125120, 2023; and Hammerath et al., arXiv:1707.06027, 2017)."]}, "run_times": {"this_property": ["r²SCAN single point with band energies, 16 runs (10 atoms, 800 k-points, spin-polarised): from 32 s (bands at 320 k-points) to 52 s (bands at 819 k-points) on 16 vCPUs (AMD EPYC), summing to 11 min.", "BoltzTraP2, band interpolation and Boltzmann transport, 3 runs (10 atoms, 6 bands): from 5 s (365 irreducible k-points) to 39 s (2,457 irreducible k-points) on 4 vCPUs (AMD EPYC), summing to 51 s.", "BoltzTraP2, band interpolation and Boltzmann transport (10 atoms, 6 bands, 7,501 irreducible k-points): 1.9 min on 32 vCPUs (AMD EPYC).", "Together these used 4.1 vCPU-hours."]}}